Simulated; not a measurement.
{"formula": "Ca3Al2As4", "space_group": "C2/c", "property": "point defect", "of": {"defect": "La on Ca's site", "site": ["Ca", "8f", 0.1214, 0.372, 0.9758]}, "method": {"name": "r²SCAN supercell at one k-point, searched from several starting structures in PBEsol, corrected for its size, and set against HSE06's band edges", "program": "VASP 6.6.1, with our DFT code for the band edges and the permittivity, and pydefect 0.10.1 for the correction", "known_error": "Twenty donors' levels were 0.15 eV from measured ones on average, but the seven deeper than 0.1 eV were 0.4 off and the worst 1.4; formation energies were 0.5 eV off for Schottky and Frenkel pairs, nearly all in halides, and a like calculation of neutral oxygen vacancies was 0.8 eV off."}, "notes": ["Where La has a partly filled d or f shell, its levels are less sure, since r²SCAN misplaces such a shell.", "Each charge's spin was chosen in PBEsol, at a k-point that splits degenerate levels, so a higher one may be the true one. Only the nearest neighbours are listed, so longer bonds may be left out.", "The remaining notes are on the crystal's structure and ground state.", "The gap in r²SCAN is typically 20 to 30% too narrow, by our tests."], "caution": "Some of these results are doubtful; see the notes after them.", "values": {"host_band_gap_eV": 1.73, "stable_charges": [1, 0], "further_charges_may_be_stable": true, "transition_levels": [{"charges": "+1/0", "above_valence_band_eV": null, "below_conduction_band_eV": null}], "formation_energy_with_fermi_level_at_valence_band_top_eV": {"+1": -0.17, "0": null}, "formation_energy_with_fermi_level_in_mid_gap_eV": 0.7, "growth_for_these_energies": {"favours_the_defect": "most", "chemical_potentials_from_elements_at_0_K_eV": {"La": -2.42, "Ca": -1.77}, "in_equilibrium_with": ["elemental Al", "solid AlAs from the Materials Project", "solid LaAs from the Materials Project"]}, "unpaired_electrons": {"+1": 0, "0": 1}}, "structure": {"cell": {"a": 12.982, "b": 10.108, "c": 6.636, "beta": 90.79}, "sites": [["Ca", "4e", 0, 0.0988, 0.25], ["Ca", "8f", 0.1214, 0.372, 0.9758], ["Al", "8f", 0.2038, 0.1241, 0.5891], ["As", "8f", 0.1115, 0.3294, 0.4763], ["As", "8f", 0.1544, 0.088, 0.9381]], "relaxed_in": "r²SCAN", "starting_structure": "a calculated one from the Materials Project"}, "ground_state": {"method": "r²SCAN", "program": "our DFT code", "energy_above_hull_meV_per_atom": 0, "magnetic_order": "none"}, "notes_on_the_results": {"notes": ["Charges from +1 to −3 were calculated, in a supercell of 54 atoms whose images lie 10.1 Å apart. There, at one mean-value k-point, away from Γ, VASP relaxed 19 defect structures with PBEsol, and then, with r²SCAN, the best at each charge that the defect held. A relaxation stops, often at its first step in the second functional, once it is predicted to gain under 4 meV more in the first or 8 meV in the second, and that gain is counted. One that runs out of steps may have up to 50 meV left. The size correction (after Kumagai and Oba) uses a static permittivity of 14 to 24 by axis. Of two sites it is on the one that is lowest at a charge of +1, by 0.05 eV in PBEsol. Its other charges were started only there, and on another site its levels may differ.", "Aligned by the mean electrostatic potential, HSE06's valence-band top lies 0.18 eV below r²SCAN's, and its conduction-band bottom 0.11 eV above r²SCAN's, whose gap is 1.44 eV with the supercell's settings. Unless it is said below, a deep level stays put while those edges move, so its depth changes by that edge's shift.", "At a charge of +1, it has 6 As at 2.95 to 3.29 Å and 1 Al at 3.49 Å, where Ca had 6 As at 2.91 to 3.35 Å and 1 Al at 3.44 Å. At a charge of 0, with one unpaired electron and 51% of the atoms' spin on one La, it has 6 As at 3.00 to 3.37 Å and 1 Al at 3.51 Å, where Ca had 6 As at 2.91 to 3.35 Å and 1 Al at 3.44 Å. At a charge of −1, with two unpaired electrons and 48% of the atoms' spin on one La, it has 6 As at 3.04 to 3.40 Å and 1 Al at 3.47 Å, where Ca had 6 As at 2.91 to 3.35 Å and 1 Al at 3.44 Å.", "The following capture's numbers are only for information, and aren't settled, since the energy of one of its two charges isn't. At a charge of 0 the defect can capture a hole from the valence-band top, which frees 1.40 eV. The atoms then move, by 2.1 amu^½ Å in mass-weighted distance, and give 0.22 eV to phonons, so the emission peaks at 1.18 eV. Of that relaxation, 0.09 eV is the correction for the cell's size, mostly for the ions' polarisation beyond it. The motion and its forces are only those within the cell. By the forces that set off that motion, the phonons' mean energy is 27 meV, and so the Huang–Rhys factor is 8.4. That makes the band 0.18 eV wide at half its height in the cold, and 0.26 eV at 300 K. The two states' parabolas cross 1.6 eV up, which is the classical barrier to capture without light. Any error in HSE06's gap passes into these energies.", "At a charge of 0 the electron settles on La, whose empty 4f levels r²SCAN puts too low, so that charge's energy and levels aren't settled. At a charge of −1 the electron settles on La, whose empty 4f levels r²SCAN puts too low, so that charge's energy and levels aren't settled. Whether a charge more negative than 0 is stable isn't known, since that turns on an energy that this method can't give.", "These numbers aren't settled, and are only for information. With the Fermi level at the valence-band top, the formation energy came out at 1.23 eV at a charge of 0, 2.86 eV at −1, 4.75 eV at −2 and 7.23 eV at −3. Counted from the valence-band top, the runs put the level (+1/0) at 1.40 eV and the level (0/−1) at 1.63 eV.", "With the Fermi level less than 0.17 eV above the valence-band top its energy is below zero, so it would form until it had pushed the Fermi level back.", "Another form of this crystal is 4 meV per atom lower, so this one may be unstable to a distortion that this supercell can't hold."]}, "run_times": {"this_property": ["Our DFT code, r²SCAN single point (18 atoms, 24 k-points): 9 s on 4 vCPUs (AMD EPYC).", "Our DFT code, HSE06 single point with band energies (18 atoms, 36 k-points, bands at 1 k-point): 2.3 min on 32 vCPUs (AMD EPYC).", "Our DFT code, r²SCAN single point with band energies (18 atoms, 50 k-points, bands at 4 k-points): 15 s on 4 vCPUs (AMD EPYC).", "Our DFT code, r²SCAN DFPT Γ-point phonons, permittivity and Born charges with their ground state (18 atoms, 54 k-points, further k-points of its own for the field's response): 3.0 min on 16 vCPUs (AMD EPYC).", "pydefect, finite-size charge corrections, 24 runs: 2 to 4 s each on 4 vCPUs, summing to 56 s.", "Its runs, timed or not, include those on the perfect crystal, and any on an element, but not those behind its hull of competing phases."]}}